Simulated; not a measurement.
{"formula": "La2MgCoAl", "space_group": "P4/mmm", "property": "plasma frequency and Fermi velocity", "method": {"name": "r²SCAN", "program": "The DFT code and BoltzTraP2 26.3.1", "known_error": "In our tests on 28 metals, its plasma frequencies missed the measured ones by 13% in the median and were mostly too high, most of all in the magnets Fe and FeSn, at 1.7 and 2.6 times the measured."}, "notes": ["BoltzTraP2 interpolated the bands from 384 irreducible k-points. The sums over the Fermi surface are at 300 K, without spin–orbit coupling. The plasma frequency is Drude's, unscreened. All electrons are taken to have one mean free path λ, which isn't calculated. Correlations that make electrons heavier are left out.", "These are the figures of the magnetic order that is given, and can change much with that order.", "The remaining notes are on the crystal's structure and ground state.", "r²SCAN puts the magnetic metals Cr, Fe and Co too low in energy beside many of their compounds, so one that has been made can seem unstable, most of all where that element is among its competing phases."], "caution": "The crystal's structure or ground state is in some doubt; see the notes after the results.", "values": {"plasma_frequency_eV": 3.42, "rms_fermi_velocity_1e5_m_per_s": 3.85, "resistivity_times_mean_free_path_1e-16_ohm_m2": 18.2, "lowest_plasma_frequency_eV": 3.38, "highest_plasma_frequency_eV": 3.49, "resistivity_times_mean_free_path_along_best_axis_1e-16_ohm_m2": 16.2, "resistivity_times_mean_free_path_along_worst_axis_1e-16_ohm_m2": 19.4, "spin_polarisation_of_current_percent": 2}, "structure": {"cell": {"a": 5.301, "c": 4.728}, "sites": [["La", "2e", 0, 0.5, 0.5], ["Mg", "1a", 0, 0, 0], ["Co", "1d", 0.5, 0.5, 0.5], ["Al", "1c", 0.5, 0.5, 0]], "relaxed_in": "r²SCAN", "starting_structure": "a calculated one from the Alexandria database"}, "ground_state": {"method": "r²SCAN", "program": "dft", "energy_above_hull_meV_per_atom": 129, "magnetic_order": "ferromagnetic"}, "notes_on_the_results": {"notes": ["The plasma frequency is 3.38 eV in the ab plane and 3.49 along c, with a root mean square of 3.42.", "The resistivity times λ is 19.4 × 10⁻¹⁶ Ω m² in the ab plane and 16.2 along c, with a harmonic mean of 18.2.", "The mean plasma frequency is 2.45 eV for the majority spin and 2.39 eV for the minority spin, which add in squares. In these sums the two spins have 0.41 and 0.40 states per eV and atom, with root-mean-square velocities of 3.88 and 3.82 × 10⁵ m/s. With one relaxation time, the current's spin polarisation is 2%, in favour of the majority spin.", "The remaining notes are on the crystal's structure and ground state.", "DFT often gives a metal weak moments that the real one lacks, so this one's may not be real."]}, "run_times": {"this_property": ["r²SCAN single point with band energies (5 atoms, 700 k-points, bands at 70 k-points, spin-polarised): 42 s on 4 vCPUs (Intel Xeon).", "r²SCAN single point with band energies, 4 runs (5 atoms, 700 k-points, spin-polarised): from 18 s (bands at 164 k-points) to 29 s (bands at 320 k-points) on 16 vCPUs (Intel Xeon), summing to 97 s.", "BoltzTraP2, band interpolation and Boltzmann transport, 3 runs (5 atoms, 11 bands): from 4 s (70 irreducible k-points) to 7 s (164 irreducible k-points) on 4 vCPUs (AMD EPYC), summing to 17 s.", "Together these used 30 vCPU-minutes."]}}